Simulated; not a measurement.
{"formula": "YFe2Al3", "space_group": "Cmcm", "property": "Bader charges", "method": {"name": "r²SCAN, with Bader's analysis of the density", "program": "our DFT code", "known_error": "In our tests on over 100 crystals, our DFT code's and VASP's mean charges of an element differed by 0.01 e in the median, and by about 0.3 e at most, in perchlorates, where our DFT code's match a calculation with all the electrons."}, "notes": ["Sites are numbered by element in the order of the structure's list, and are given only where an element's atoms differ by 0.05 e or more.", "A Bader charge is not an oxidation state: in a salt it's usually smaller, and in an alloy it also counts how the atoms share the space.", "Our own script averages the atoms' charges, and gives any maximum of the density on a bond between two like atoms of a non-metal or metalloid to those atoms.", "Electrons between the atoms, as in an electride, count as an atom's unless the density has a maximum there.", "The remaining notes are on the crystal's structure and ground state.", "r²SCAN puts the magnetic metals Cr, Fe and Co too low in energy beside many of their compounds, so one that has been made can seem unstable, most of all where that element is among its competing phases.", "r²SCAN can give a metal moments that are too large, or that the real one lacks, and can choose the wrong order."], "caution": "The crystal's structure or ground state is in some doubt; see the notes after the results.", "structure": {"cell": {"a": 9.643, "b": 8.248, "c": 5.047}, "sites": [["Y", "4c", 0, 0.1613, 0.25], ["Fe", "8e", 0.2786, 0, 0], ["Al", "4c", 0, 0.5413, 0.25], ["Al", "8g", 0.1945, 0.7662, 0.25]], "relaxed_in": "r²SCAN", "starting_structure": "a calculated one from the Alexandria database"}, "values": {"mean_charges_e": {"Y": 1.59, "Fe": -1.97, "Al": 0.78}, "charges_of_unlike_sites_e": {"Al1": 0.82, "Al2": 0.76}, "mean_basin_volumes_Å3": {"Y": 17.1, "Fe": 22.3, "Al": 12.9}}, "ground_state": {"method": "r²SCAN", "program": "our DFT code", "energy_above_hull_meV_per_atom": 95, "magnetic_order": "ferromagnetic", "kind_of_order_is_decided_in_this_method": false}, "notes_on_the_results": {"notes": ["The remaining notes are on the crystal's structure and ground state.", "The magnetic order is undecided, since the lowest states are too close to rank with confidence."]}, "run_times": {"this_property": ["Our DFT code, r²SCAN single point with Bader charges (12 atoms, 448 k-points, spin-polarised): 29 s on 16 vCPUs (AMD EPYC)."]}}